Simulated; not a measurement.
{"formula": "TlYMnSe3", "space_group": "Cmcm", "property": "band gap", "method": {"name": "HSE06, without phonons or spin–orbit coupling, but for the values that name the coupling", "program": "dft", "known_error": "In our tests on 44 magnetic insulators of 3d metals, HSE06 missed the measured gap, mostly an edge of absorption, by 0.7 eV on average, and was usually too wide."}, "notes": ["Whether the gap is direct is judged in the zone of the magnetic cell, which is twice as large as the crystal's primitive cell and folds its bands.", "That is with the moments along c, and is only an estimate, since a magnet's band edges may be other states in the two methods.", "The remaining notes are on the crystal's structure and ground state.", "r²SCAN+rVV10 can choose the wrong magnetic order, or give one to a crystal that really has none."], "values": {"band_gap_eV": 2.43, "gap_type": "indirect", "least_direct_gap_eV": 2.58, "band_gap_with_spin_orbit_eV": 2.37}, "structure": {"cell": {"a": 4.124, "b": 14.249, "c": 10.983}, "sites": [["Tl", "4c", 0, 0.2539, 0.25], ["Y", "4a", 0, 0, 0], ["Mn", "4c", 0, 0.5433, 0.25], ["Se", "4c", 0, 0.9379, 0.25], ["Se", "8f", 0, 0.3672, 0.5567]], "relaxed_in": "r²SCAN+rVV10", "starting_structure": "a calculated one from the Alexandria database"}, "ground_state": {"method": "r²SCAN+rVV10", "program": "dft", "energy_above_hull_meV_per_atom": 34, "band_gap_eV": 1.81, "band_gap_with_spin_orbit_eV": 1.75, "magnetic_order": "antiferromagnetic"}, "notes_on_the_results": {"notes": ["The gap with spin–orbit coupling is HSE06's, less the 0.06 eV that the coupling takes from the gap in r²SCAN+rVV10 on this structure."]}, "run_times": {"this_property": ["HSE06 single point with band energies (24 atoms, 12 k-points, bands at 12 k-points, spin-polarised): 71 s on 32 vCPUs (AMD EPYC)."]}}